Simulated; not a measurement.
{"formula": "MgCrO3", "space_group": "P-1", "property": "band gap", "method": {"name": "HSE06, without phonons or spin–orbit coupling", "program": "dft", "known_error": "In our tests on 44 magnetic insulators of 3d metals, HSE06 missed the measured gap, mostly an edge of absorption, by 0.7 eV on average, and was usually too wide."}, "notes": ["The least direct gap is taken within one spin.", "HSE06's band edges were sought on its k-mesh, at points where the ground state's bands lie at or near their edges, and where its own levels pointed to a narrower gap. So a place that symmetry doesn't fix is usually taken from those bands, and is only rough.", "Coordinates of k are in the reciprocal axes of the conventional cell.", "The remaining notes are on the crystal's structure and ground state.", "r²SCAN+U can choose the wrong magnetic order, or give one to a crystal that really has none.", "With a U, an order of the d orbitals can distort a crystal far more than it really does."], "caution": "The crystal's structure or ground state is in some doubt; see the notes after the results.", "values": {"band_gap_eV": 2.3, "gap_type": "indirect", "valence_top_at": "near k = (0.42, −0.45, 0.23)", "conduction_bottom_at": "zone-boundary point k = (0.5, −0.5, 0)", "least_direct_gap_eV": 2.34, "least_direct_gap_at": "zone-boundary point k = (0.5, −0.5, 0)", "sizes_of_the_largest_moments_within_atomic_spheres_μB": {"Cr": 1.67}}, "structure": {"cell": {"a": 4.911, "b": 4.977, "c": 5.337, "alpha": 92.37, "beta": 115.64, "gamma": 118.55}, "sites": [["Mg", "2i", 0.2089, 0.3492, 0.0739], ["Cr", "2i", 0.1962, 0.836, 0.5403], ["O", "2i", 0.0171, 0.9573, 0.7344], ["O", "2i", 0.2886, 0.5684, 0.7279], ["O", "2i", 0.3152, 0.7783, 0.2581]], "relaxed_in": "r²SCAN+U (U = 1 eV on Cr)", "starting_structure": "a calculated one from the Alexandria database"}, "ground_state": {"method": "r²SCAN+U", "program": "dft", "energy_above_hull_meV_per_atom": 68, "band_gap_eV": 0.69, "magnetic_order": "ferromagnetic", "kind_of_order_is_decided_in_this_method": false}, "notes_on_the_results": {"notes": ["At their nearest, the two edges' k-points lie 0.29 Å⁻¹ apart.", "Both edges belong to the majority spin.", "The remaining notes are on the crystal's structure and ground state.", "The crystal's relaxation began in space group R-3 with 10 atoms in the primitive cell, and didn't keep that symmetry.", "Learned potentials relaxed some other structures of this formula and put them higher, and DFT didn't calculate them, so one may still be lower.", "The magnetic order is undecided, since the lowest states are too close to rank with confidence."]}, "run_times": {"this_property": ["HSE06 single point with band energies (10 atoms, 80 k-points, bands at 10 k-points, spin-polarised): 25 s on 16 vCPUs (AMD EPYC)."]}}